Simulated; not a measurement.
{"formula": "Rb2Ce2PaSe6", "space_group": "C2/m", "property": "magnetic ground state among collinear orders", "method": {"name": "r²SCAN+rVV10", "program": "dft", "known_error": "On compounds of Ce, Yb and the actinides in our tests, it told rightly whether a magnet has a net moment or is an antiferromagnet in 29 of 41, and gave moments to 30 of 43 that have no magnetic order. Its competing phases and elements may have used any of our builds. Put on one zero, their energies agreed within 0.13 meV per atom in nine of ten, but about one magnetic run in fifty ended in another state."}, "notes": ["The moments are spins alone, and a site's is that within a sphere whose radius is about 0.4 of its atom's shortest bond.", "The values with spin–orbit coupling rest on a further run, with no atom moved and the spins started along c. All the others leave it out. A small change in Ce's spin doesn't show that the coupling matters little.", "Few compounds of Pa have been made, so a missing competing phase is likelier than usual.", "r²SCAN leaves the 4f electron of trivalent Ce at the Fermi level, which can make an insulator a metal. A partly filled 4f shell has several states in r²SCAN, and a calculation can end in one that is up to 0.1 eV per atom above the lowest.", "A partly filled 5f shell has several states in r²SCAN, and a calculation can end in one that is up to 0.1 eV per atom above the lowest, with another gap and another ranking of the magnetic orders.", "The moments on protactinium are the spins alone, without the orbital moment, which opposes the spin and is usually as large or larger. The real moments on protactinium, and their order, may be quite different, or they may vanish.", "The fillings of the 5f orbitals in these states weren't compared, so some of the difference between them may not be a coupling of the spins.", "r²SCAN puts the filled 5f levels of protactinium too high and the empty ones too low, so the real gap may be much wider than r²SCAN's.", "With spin–orbit coupling a gap in r²SCAN+rVV10 is usually too narrow, so it needn't be nearer the real one than the gap without.", "The moment on Ce is the spin alone, without the orbital moment, which opposes the spin and is usually larger."], "caution": "Some of these results are doubtful; see the notes after them.", "structure": {"cell": {"a": 7.499, "b": 12.91, "c": 8.375, "beta": 107.6}, "sites": [["Rb", "4g", 0, 0.1699, 0], ["Ce", "4h", 0, 0.334, 0.5], ["Pa", "2c", 0, 0, 0.5], ["Se", "4i", 0.2535, 0, 0.3025], ["Se", "8j", 0.2276, 0.1617, 0.6972]], "relaxed_in": "r²SCAN+rVV10", "starting_structure": "a calculated one from the Alexandria database"}, "values": {"magnetic_order": "ferrimagnetic", "kind_of_order_is_decided_in_this_method": false, "net_moment_μB_per_formula_unit": 1.0, "magnetisation_T": 0.03, "site_moments_μB": {"Ce": 1.01, "Pa": -0.97}, "with_spin_orbit": {"sizes_of_spin_moments_μB": {"Ce": 1.0, "Pa": 0.86}, "net_spin_moment_μB_per_formula_unit": 2.91}, "without_it_on_the_same_k_points": {"sizes_of_spin_moments_μB": {"Ce": 1.01, "Pa": 0.97}, "net_spin_moment_μB_per_formula_unit": 1.0}, "list_of_orders": [{"order": "the ground state's order (spins opposed in none of the Pa–Pa pairs at 7.48 Å, all of the Ce–Pa pairs at 4.32 Å and all at 8.35 Å)", "energy_meV_per_magnetic_atom": -49}, {"order": "spins opposed in none of the Pa–Pa pairs at 7.48 Å, all of the Ce–Pa pairs at 4.32 Å and none at 8.35 Å", "energy_meV_per_magnetic_atom": -49}, {"order": "spins opposed in none of the Pa–Pa pairs at 7.48 Å, none of the Ce–Pa pairs at 4.32 Å and all at 8.35 Å", "energy_meV_per_magnetic_atom": -48}, {"order": "parallel spins", "energy_meV_per_magnetic_atom": 0}]}, "ground_state": {"method": "r²SCAN+rVV10", "program": "dft", "energy_above_hull_meV_per_atom": 24}, "notes_on_the_results": {"notes": ["By their coarse meshes of k-points, the list's energies can be several meV off.", "The magnetic order is undecided, since the lowest states are too close to rank with confidence. One of them has opposed spins and no net moment, and the values are for another. Spins are parallel out to 4.29 Å, and opposed in all of the Ce–Pa pairs at 4.32 Å and in none of the Ce–Ce pairs at 4.33 Å.", "This is the lowest state found from 12 collinear starts. The list's distances and energies, per Ce or Pa atom, are from rougher runs with fewer k-points, on the structure relaxed from parallel spins. With the two compared states relaxed and with the full k-points, this state lies 49 meV per Ce or Pa atom below parallel spins. The list leaves out further states, from −48 up."]}}